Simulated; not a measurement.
{"material": "amorphous GeO₂ on 4H-SiC", "family": "amorphous insulators on GaN and silicon carbide", "design": {"channel": "4H-SiC", "host": "Ge", "guest": null, "share": 0.3, "nitrogen": 0}, "what": "one cell of amorphous GeO₂", "formula": "Ge38O76", "method": "Quenched from the melt with the learned potential PET-MAD, which also gave the vibrations, and relaxed with its cell in r²SCAN (our DFT code). The gap with vibrations is from one snapshot, so its difference from the gap at rest is noisy. A gap is at Γ. It passes over one filled level for every 20 anions, and up to as many empty ones that are spread over fewer than ten atoms. The optical permittivity is from r²SCAN in VASP.", "check_against_measurements": {"summary": "Barriers for holes were compared with 18 photoemission values from three groups, mostly of simple oxides on GaN. A change of insulator within one group's values was 0.63 eV off, against 1.03 eV for predicting no change, but among the metal oxides alone it was hardly better than predicting no change. Barriers for electrons failed the same check (1.6 eV off, no better than no change), and oxynitrides, the interface's own dipole and the other properties are unchecked.", "properties": {"barrier for holes": {"bar": "missed, with an error in a change of 0.63 eV, where 0.5 was allowed and predicting no change gives 1.03", "least_change_taken_as_resolved": "0.65 eV"}}, "failed": {"barrier for electrons": "an error in a change of 1.63 eV, against a bar of 0.50 and 1.60 for predicting no change"}}, "known_limit": "Against 12 measured cases on GaN and SiC, ten of this method's conduction edges were within about 0.8 eV, as often high as low. MgO's was about 3 eV too low, and that of an oxide of Al and Ti 1.5 eV too high. So a change in the barrier for electrons between insulators was no better than predicting none.", "caveats": ["By our own rule, a cell is partly crystallised if its cations' strongest Bragg peak is over half a perfect crystal's. Glassy ones have 0.15 to 0.4 of it, and some lie between.", "The hybrid's gaps of these glasses can miss those of real films by about 2 eV either way. Silica's is 9.9 eV against a measured 8.9 (Afanas'ev and Stesmans, 2000), and MgO's barriers on GaN are 2.3 eV for holes and 0.1 for electrons, against a measured 1.2 and 2.8 (Supardan and colleagues, 2019)."], "quench_ps": 15.0, "partly_crystallised": false, "density_g_cm3": 3.594, "optical_permittivity_zz": 2.555, "gap_ev": {"r2scan": 4.059, "hse06": 5.288, "dielectric_dependent_pbe0": 7.581, "dielectric_dependent_pbe0_with_vibrations": 7.1}, "cations": {"Ge": {"anions_around": 4.0, "median_bond_angstrom": 1.747}}, "largest_force_left_ev_angstrom": 0.019, "structure_from_learned_potential": {"lattice_angstrom": [[12.237, 0.0, 0.0], [0.0, 12.237, 0.0], [0.0, 0.0, 12.237]], "sites_fractional": [["O", 0.8206, 0.8306, 0.332], ["Ge", 0.3941, 0.4715, 0.8787], ["O", 0.0694, 0.9749, 0.2318], ["O", 0.5444, 0.2767, 0.434], ["Ge", 0.791, 0.0585, 0.5807], ["O", 0.4717, 0.7045, 0.1205], ["O", 0.7247, 0.7198, 0.5217], ["O", 0.9035, 0.8998, 0.8278], ["Ge", 0.1645, 0.6693, 0.2579], ["O", 0.1438, 0.6152, 0.3885], ["O", 0.0238, 0.6521, 0.0013], ["Ge", 0.5027, 0.8257, 0.1888], ["O", 0.2877, 0.8341, 0.7289], ["Ge", 0.2614, 0.8961, 0.8528], ["O", 0.111, 0.1926, 0.6063], ["O", 0.2199, 0.0366, 0.0733], ["Ge", 0.7685, 0.684, 0.6531], ["Ge", 0.2334, 0.2375, 0.665], ["O", 0.3085, 0.1219, 0.7019], ["Ge", 0.4605, 0.1727, 0.3842], ["O", 0.7426, 0.0171, 0.7073], ["O", 0.9651, 0.3364, 0.7147], ["O", 0.2519, 0.7803, 0.2693], ["O", 0.4166, 0.9215, 0.1292], ["O", 0.2226, 0.4041, 0.3723], ["Ge", 0.383, 0.8349, 0.6229], ["O", 0.1913, 0.3339, 0.7655], ["O", 0.8788, 0.172, 0.5788], ["Ge", 0.4311, 0.0896, 0.6311], ["O", 0.798, 0.1156, 0.9607], ["O", 0.2812, 0.4718, 0.9666], ["Ge", 0.6788, 0.248, 0.4719], ["O", 0.3551, 0.5397, 0.7587], ["O", 0.0645, 0.0462, 0.4456], ["O", 0.4057, 0.0971, 0.4909], ["O", 0.1179, 0.444, 0.5742], ["O", 0.3717, 0.2402, 0.2976], ["Ge", 0.7644, 0.9036, 0.7911], ["Ge", 0.0345, 0.6631, 0.718], ["O", 0.6129, 0.2603, 0.1618], ["O", 0.1457, 0.1888, 0.2967], ["Ge", 0.049, 0.684, 0.4703], ["Ge", 0.665, 0.0669, 0.9493], ["O", 0.748, 0.4137, 0.2646], ["Ge", 0.0044, 0.9368, 0.5115], ["Ge", 0.0174, 0.9711, 0.7749], ["O", 0.0341, 0.7167, 0.2224], ["O", 0.4617, 0.8346, 0.327], ["O", 0.5219, 0.1903, 0.6752], ["O", 0.6164, 0.0445, 0.0812], ["O", 0.7586, 0.219, 0.3575], ["Ge", 0.2869, 0.4721, 0.1101], ["O", 0.4652, 0.9512, 0.6499], ["O", 0.4246, 0.4839, 0.1507], ["Ge", 0.5379, 0.1382, 0.1548], ["Ge", 0.7993, 0.7064, 0.4003], ["O", 0.3086, 0.3116, 0.5673], ["O", 0.7432, 0.5487, 0.6887], ["O", 0.8612, 0.9482, 0.5224], ["Ge", 0.0879, 0.9898, 0.0912], ["Ge", 0.9448, 0.6769, 0.1189], ["O", 0.0733, 0.7628, 0.8107], ["Ge", 0.325, 0.8628, 0.3603], ["Ge", 0.8661, 0.1036, 0.086], ["O", 0.2086, 0.5827, 0.1552], ["O", 0.3662, 0.978, 0.9064], ["O", 0.6515, 0.5515, 0.1023], ["O", 0.9086, 0.7023, 0.6654], ["O", 0.3295, 0.5433, 0.5281], ["O", 0.1382, 0.9724, 0.8524], ["O", 0.9756, 0.108, 0.7767], ["O", 0.8379, 0.7705, 0.1042], ["Ge", 0.0843, 0.4159, 0.7113], ["Ge", 0.9831, 0.2019, 0.6704], ["O", 0.4308, 0.3357, 0.8463], ["O", 0.04, 0.8683, 0.0333], ["O", 0.1111, 0.6701, 0.5984], ["O", 0.8808, 0.5529, 0.1485], ["O", 0.6732, 0.1129, 0.5237], ["Ge", 0.2414, 0.2927, 0.2847], ["O", 0.8488, 0.2288, 0.1522], ["Ge", 0.6595, 0.4392, 0.6527], ["Ge", 0.7808, 0.8634, 0.1977], ["O", 0.6479, 0.3566, 0.7696], ["Ge", 0.3571, 0.0177, 0.045], ["O", 0.2377, 0.7913, 0.9517], ["Ge", 0.7397, 0.2775, 0.2292], ["O", 0.277, 0.9964, 0.3364], ["O", 0.0023, 0.0944, 0.0473], ["O", 0.721, 0.3595, 0.5508], ["O", 0.0464, 0.8233, 0.438], ["Ge", 0.4197, 0.573, 0.635], ["O", 0.0556, 0.9282, 0.6443], ["O", 0.3088, 0.8387, 0.5006], ["Ge", 0.544, 0.2626, 0.7976], ["O", 0.7189, 0.631, 0.3097], ["O", 0.5777, 0.1637, 0.8931], ["O", 0.4568, 0.7118, 0.6296], ["O", 0.7128, 0.7789, 0.7441], ["Ge", 0.1437, 0.0495, 0.3276], ["O", 0.6413, 0.847, 0.1835], ["O", 0.8268, 0.9957, 0.1725], ["Ge", 0.5134, 0.5742, 0.0819], ["O", 0.0527, 0.5358, 0.7804], ["O", 0.4158, 0.1441, 0.0793], ["Ge", 0.2456, 0.4292, 0.5099], ["O", 0.5334, 0.4906, 0.6113], ["O", 0.6739, 0.9342, 0.8972], ["O", 0.9183, 0.6341, 0.4374], ["Ge", 0.0966, 0.7642, 0.9526], ["O", 0.4978, 0.5491, 0.941], ["O", 0.5277, 0.0877, 0.2892], ["Ge", 0.7499, 0.5404, 0.2039], ["O", 0.2293, 0.3502, 0.1551]]}, "structure_after_r2scan": {"lattice_angstrom": [[12.273, 0.061, -0.037], [0.061, 12.067, -0.293], [-0.037, -0.293, 12.412]], "sites_fractional": [["O", 0.8227, 0.8398, 0.3331], ["Ge", 0.3909, 0.4693, 0.8782], ["O", 0.0701, 0.968, 0.2343], ["O", 0.5425, 0.2738, 0.439], ["Ge", 0.7932, 0.0616, 0.5821], ["O", 0.4806, 0.6977, 0.132], ["O", 0.7231, 0.7205, 0.5127], ["O", 0.8959, 0.9041, 0.8237], ["Ge", 0.1661, 0.6652, 0.2558], ["O", 0.144, 0.6146, 0.3833], ["O", 0.0225, 0.6504, 0.9953], ["Ge", 0.5068, 0.8277, 0.1922], ["O", 0.2806, 0.8377, 0.7236], ["Ge", 0.2548, 0.8956, 0.8511], ["O", 0.1112, 0.1818, 0.6229], ["O", 0.2213, 0.0309, 0.0851], ["Ge", 0.7638, 0.6882, 0.643], ["Ge", 0.2364, 0.2364, 0.6643], ["O", 0.3176, 0.1248, 0.6996], ["Ge", 0.4612, 0.1658, 0.3869], ["O", 0.7402, 0.0268, 0.7048], ["O", 0.9702, 0.3415, 0.7266], ["O", 0.2579, 0.7733, 0.2699], ["O", 0.4219, 0.9147, 0.1217], ["O", 0.2198, 0.4026, 0.3709], ["Ge", 0.3806, 0.8315, 0.6238], ["O", 0.201, 0.3458, 0.7591], ["O", 0.8824, 0.174, 0.5873], ["Ge", 0.4387, 0.0853, 0.6304], ["O", 0.8045, 0.1044, 0.9623], ["O", 0.2821, 0.4593, 0.9678], ["Ge", 0.6786, 0.2472, 0.4697], ["O", 0.3516, 0.5449, 0.7668], ["O", 0.063, 0.0513, 0.4485], ["O", 0.4186, 0.0856, 0.491], ["O", 0.1106, 0.4358, 0.5712], ["O", 0.3699, 0.2323, 0.3048], ["Ge", 0.7584, 0.913, 0.7848], ["Ge", 0.0302, 0.6695, 0.7092], ["O", 0.6042, 0.2679, 0.176], ["O", 0.1438, 0.1853, 0.296], ["Ge", 0.0494, 0.6865, 0.4649], ["Ge", 0.6662, 0.0751, 0.9506], ["O", 0.7535, 0.4216, 0.268], ["Ge", 0.0076, 0.9424, 0.5151], ["Ge", 0.0127, 0.973, 0.7789], ["O", 0.0383, 0.716, 0.217], ["O", 0.4633, 0.8422, 0.3271], ["O", 0.5356, 0.1795, 0.6796], ["O", 0.6223, 0.0531, 0.0806], ["O", 0.7578, 0.2231, 0.3555], ["Ge", 0.2911, 0.4607, 0.1093], ["O", 0.467, 0.9452, 0.6512], ["O", 0.4285, 0.476, 0.1479], ["Ge", 0.5371, 0.1405, 0.1589], ["Ge", 0.8005, 0.7138, 0.3942], ["O", 0.3002, 0.2997, 0.5566], ["O", 0.7333, 0.5567, 0.6838], ["O", 0.8645, 0.947, 0.5259], ["Ge", 0.0879, 0.9894, 0.0975], ["Ge", 0.9472, 0.6755, 0.1148], ["O", 0.0615, 0.7708, 0.8083], ["Ge", 0.3265, 0.8605, 0.3635], ["Ge", 0.8665, 0.1034, 0.0894], ["O", 0.2091, 0.5721, 0.1545], ["O", 0.3597, 0.9763, 0.9093], ["O", 0.6545, 0.5363, 0.0972], ["O", 0.9042, 0.7017, 0.6551], ["O", 0.3203, 0.5372, 0.538], ["O", 0.1339, 0.9772, 0.8555], ["O", 0.9696, 0.1125, 0.7868], ["O", 0.839, 0.7703, 0.1063], ["Ge", 0.0871, 0.4202, 0.7097], ["Ge", 0.9835, 0.2026, 0.6833], ["O", 0.431, 0.3347, 0.8329], ["O", 0.0371, 0.8702, 0.0306], ["O", 0.1075, 0.6719, 0.5927], ["O", 0.8835, 0.5509, 0.141], ["O", 0.6799, 0.1113, 0.5156], ["Ge", 0.2414, 0.2867, 0.2835], ["O", 0.8398, 0.2341, 0.1492], ["Ge", 0.6551, 0.4403, 0.6531], ["Ge", 0.7828, 0.8677, 0.2005], ["O", 0.6519, 0.3608, 0.7676], ["Ge", 0.3563, 0.0131, 0.0483], ["O", 0.2323, 0.7872, 0.9418], ["Ge", 0.7359, 0.2831, 0.2328], ["O", 0.2745, 0.9948, 0.3453], ["O", 0.0049, 0.0989, 0.0607], ["O", 0.7202, 0.3616, 0.5502], ["O", 0.053, 0.8273, 0.4388], ["Ge", 0.4127, 0.5679, 0.6424], ["O", 0.0543, 0.9336, 0.6475], ["O", 0.3121, 0.8326, 0.4998], ["Ge", 0.5517, 0.265, 0.7969], ["O", 0.7212, 0.6437, 0.2959], ["O", 0.5901, 0.1854, 0.9035], ["O", 0.4528, 0.7063, 0.6342], ["O", 0.7072, 0.7875, 0.7322], ["Ge", 0.1413, 0.0468, 0.3317], ["O", 0.6429, 0.8586, 0.1858], ["O", 0.8301, 0.9998, 0.1767], ["Ge", 0.5167, 0.5658, 0.0831], ["O", 0.0575, 0.5472, 0.7744], ["O", 0.4157, 0.1418, 0.0829], ["Ge", 0.2388, 0.4222, 0.5088], ["O", 0.5233, 0.4793, 0.6173], ["O", 0.6621, 0.9443, 0.8852], ["O", 0.9191, 0.6391, 0.4271], ["Ge", 0.0915, 0.763, 0.9471], ["O", 0.4957, 0.5451, 0.9435], ["O", 0.5296, 0.0836, 0.2867], ["Ge", 0.7541, 0.5411, 0.1975], ["O", 0.238, 0.338, 0.1546]]}, "run_times": ["r²SCAN and HSE06 on the channel's crystal in our DFT code (8 atoms): 8 s on 16 vCPUs (Intel Xeon).", "melt, quench and vibrations of the glass with PET-MAD, 6 runs (114 atoms): 2,234 to 2,953 s each on 4 vCPUs (AMD EPYC).", "r²SCAN relaxation of the glass in our DFT code, 6 runs (114 atoms): 148 to 634 s each on 16 vCPUs (AMD EPYC, Intel Xeon).", "levels of the glass in our DFT code, once with HSE06 and twice with dielectric-dependent PBE0, 6 runs (114 atoms): 408 to 4,064 s each on 16 vCPUs (AMD EPYC, Intel Xeon).", "melt and quench of the insulator on the channel with PET-MAD, 10 runs (285 atoms): 1,454 to 3,726 s each on 16 vCPUs (AMD EPYC).", "r²SCAN relaxation of the stack in our DFT code, 10 runs (381 atoms): 184 to 346 s each on 16 vCPUs (AMD EPYC)."]}